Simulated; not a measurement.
{"formula": "LiSr2LaTe4", "space_group": "P2/m", "property": "refractive index and optical absorption", "method": {"name": "r²SCAN+rVV10 by independent particles, moved to HSE06's gap, without excitons, local fields, phonons or spin–orbit coupling", "program": "dft", "known_error": "In our tests on 54 crystals with direct gaps over 1.2 eV, it missed the refractive index measured below the gap by 3% on average, while Abbe numbers were about a quarter too high, and absorption near the edge was often only half the measured."}, "notes": ["If p, d or f levels of Te form a band edge, spin–orbit coupling mixes them, which can brighten a weak or forbidden transition, though not one that parity forbids, and can shrink the spread between polarisations. r²SCAN+rVV10 misplaces the f levels of La, so the transitions from or to them are unreliable.", "The onsets share the error of HSE06's gap. In our tests on 150 semiconductors to which it gave 1 to 4 eV, HSE06 missed the measured gap by 0.3 eV on average, and was up to about 1 eV too narrow in ionic ones.", "The remaining notes are on the crystal's structure and ground state.", "The gap in r²SCAN+rVV10 is typically 20 to 30% too narrow, by our tests.", "With spin–orbit coupling a gap in r²SCAN+rVV10 is usually too narrow, so it needn't be nearer the real one than the gap without."], "caution": "Some of these results are doubtful; see the notes after them.", "values": {"refractive_index_at_long_wavelengths": 2.52, "electronic_permittivity": 6.35, "refractive_index_at_589_nm": 2.82, "refractive_index_at_589_nm_by_polarisation": {"at 49° from a": 2.78, "along b": 2.81, "at 30° from c": 2.87}, "birefringence_at_long_wavelengths": 0.073, "birefringence_at_589_nm": 0.092, "abbe_number": null, "onset_of_direct_absorption_at_1_per_μm_eV": 2.55, "onset_above_band_gap_eV": 0.96, "onset_of_direct_absorption_at_10_per_μm_eV": 2.82, "direct_absorption_at_589_nm_per_μm": 0.073, "efficiency_of_an_ideal_solar_cell_0.5_μm_thick_by_direct_absorption_percent": 8.2}, "structure": {"cell": {"a": 7.91, "b": 4.638, "c": 7.97, "beta": 109.07}, "sites": [["Li", "1a", 0, 0, 0], ["Sr", "1f", 0, 0.5, 0.5], ["Sr", "1g", 0.5, 0, 0.5], ["La", "1e", 0.5, 0.5, 0], ["Te", "2m", 0.2485, 0, 0.7626], ["Te", "2n", 0.2445, 0.5, 0.2368]], "relaxed_in": "r²SCAN+rVV10", "starting_structure": "a calculated one from the Alexandria database"}, "ground_state": {"method": "r²SCAN+rVV10", "program": "dft", "energy_above_hull_meV_per_atom": 47, "magnetic_order": "none"}, "notes_on_the_results": {"notes": ["Every transition is moved up by 0.28 eV, which makes the least direct gap 1.59 eV, as in HSE06. That is also its band gap.", "The transition across r²SCAN+rVV10's least direct gap, at Γ, is forbidden or nearly so: its Kane energy 2|p|²/m is under 0.01 eV. The first transition at that point whose mean Kane energy is 1 eV or more lies 1.01 eV higher.", "Direct absorption that is under 1 per μm, but can still matter in a thick piece, begins at the least direct gap of 1.59 eV.", "Some polarisation reaches 1 per μm at 2.53 eV, and at 2.66 eV all of them do, a spread of 0.13 eV. The first polarisation lies at 50° from a and the last at 34° from c, 87° apart.", "Up to 9 eV, the mean ε₂, smoothed by 0.1 eV, has peaks of 7.0 at 3.7 eV and 10 at 5.6 eV.", "Light of 589 nm lies above the direct gap, so the index there is the real part of a complex one, which we haven't tested and which can change fast with the wavelength. The mean index rises by 0.4612 from 656 to 486 nm, for an Abbe number of 3.9, which doesn't count, since the crystal absorbs at or near those wavelengths.", "Sunlight (AM1.5G) offers 25.8 mA/cm² above the band gap of 1.59 eV, of which a film 500 nm thick on a mirror, with no reflection at its front, absorbs 7.1. With only the radiative loss of a perfect absorber with that gap, a film's efficiency would be 8.2%.", "Spin–orbit coupling, which is left out, narrows the least direct gap by 0.27 eV, and may move the onsets by as much. The absorption at 589 nm could then be much stronger."]}, "run_times": {"this_property": ["HSE06 single point with band energies (8 atoms, 54 k-points, bands at 6 k-points): 25 s on 16 vCPUs (Intel Xeon).", "r²SCAN+rVV10 single point with independent-particle optics (8 atoms, 54 k-points, 119 bands, k·p interpolation between the k-points): 98 s on 4 vCPUs (Intel Xeon).", "r²SCAN+rVV10 single point with independent-particle optics (8 atoms, 54 k-points, 1 k-point for the optics, 36 empty bands): 33 s on 4 vCPUs (Intel Xeon).", "Together these used 15 vCPU-minutes."]}}